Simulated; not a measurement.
{"formula": "NpRh3Zn2", "space_group": "P-3m1", "property": "electric field gradients and quadrupole couplings", "method": {"name": "r²SCAN", "program": "dft", "known_error": "In our tests on 74 crystals, none a known magnet or with a U, 83 quadrupole couplings lay typically 10% from the measured ones, but small ones can be far off, and in four salts with nearly degenerate d orbitals Fe's Mössbauer splittings were mostly 1.6 to 3 times too large."}, "notes": ["The gradients are for atoms at rest. Vzz is the tensor's principal value of largest size. A coupling is the size of eQVzz/h, for the isotope's tabulated quadrupole moment Q (Stone, IAEA, INDC(NDS)-0833, 2021). A site's number counts its element's sites in the structure's order.", "Spin–orbit coupling is left out, which can move the gradients at and beside Np. In our tests it moved some heavy elements' by next to nothing, and Bi's in Bi₂Se₃ by over half.", "The gradients are those of the magnetic state, whose order, uneven filling of the orbitals or slight distortion can give a site a gradient or an asymmetry that the structure's symmetry forbids. Where it makes a site's atoms differ, the largest is given. An NQR line leaves out the hyperfine field of that order, which would split it.", "The remaining notes are on the crystal's structure and ground state.", "A partly filled 5f shell has several states in r²SCAN, and a calculation can end in one that is up to 0.1 eV per atom above the lowest, with another gap and another ranking of the magnetic orders. In our tests, r²SCAN's volumes for metals with moments on uranium, plutonium or americium ran from 6% too small to 15% too large.", "The ground state's moments on neptunium are the spins alone, without the orbital moments that spin–orbit coupling brings. The real moments on neptunium, and their order, may be quite different, and in many such metals they vanish.", "DFT can miss strong correlation in the 5f bands of neptunium, so the real states at the Fermi level may be quite different.", "r²SCAN can give a metal moments that are too large, or that the real one lacks, and can choose the wrong order."], "caution": "Some of these results are doubtful; see the notes after them.", "structure": {"cell": {"a": 4.437, "c": 5.437}, "sites": [["Np", "1a", 0, 0, 0], ["Rh", "1b", 0, 0, 0.5], ["Rh", "2d", "1/3", "2/3", 0.1925], ["Zn", "2d", "1/3", "2/3", 0.6616]], "relaxed_in": "r²SCAN", "starting_structure": "a calculated one from the Alexandria database"}, "values": {"sites": {"Np": {"Vzz_1e21_V_per_m2": null}, "Rh1": {"Vzz_1e21_V_per_m2": 16.2, "asymmetry": 0.0}, "Rh2": {"Vzz_1e21_V_per_m2": -4.38, "asymmetry": 0.0}, "Zn": {"Vzz_1e21_V_per_m2": 0.18, "asymmetry": 0.0, "Vzz_axis": "along c (towards a neighbouring Rh)", "isotope": "67Zn", "quadrupole_coupling_size_MHz": 0.533, "highest_NQR_line_MHz": 0.16}}}, "ground_state": {"method": "r²SCAN", "program": "dft", "energy_above_hull_meV_per_atom": 0, "magnetic_order": "ferromagnetic"}, "notes_on_the_results": {"notes": ["In 10²¹ V/m², Vzz comes out as +15.1 (asymmetry 0.00) at Np. That isn't given as a value, since the f shell may be partly filled, and this calculation can't be relied on for which of its orbitals are filled.", "At Rh1 and Rh2, a coarser mesh of k-points may change the gradient by up to a quarter, or by 0.04 × 10²¹ V/m² where it is small.", "The remaining notes are on the crystal's structure and ground state.", "Spin–orbit coupling takes the ground state's density of states at the Fermi level from 0.48 to 0.73 per eV per atom. So large a change may come from a sharp peak, and is then unreliable."]}, "run_times": {"this_property": ["r²SCAN single point with electric field gradients, 2 runs (6 atoms, spin-polarised): 87 s (2,304 k-points) and 1.9 min (4,500 k-points) on 16 vCPUs (Intel Xeon)."]}}